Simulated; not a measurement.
{"formula": "SnGeTe2", "space_group": "R3m", "property": "Pockels effect", "method": {"name": "r²SCAN perturbation theory for χ⁽²⁾, the Raman tensors and the Born charges, and r²SCAN+rVV10 finite displacements for the vibrations at Γ, in a clamped cell at 0 K and at low optical frequency", "program": "The DFT code, with our own scripts for combining those by Veithen, Gonze and Ghosez's formula", "known_error": "The error of these figures isn't known, since our tests against measurement counted no such run."}, "notes": ["Where a cation has a lone pair, as Pb, Bi and Sn can, r²SCAN can greatly overstate the polar distortion, as it did in PbTiO₃ and Sn₂P₂S₆.", "The remaining notes are on the crystal's structure and ground state.", "With spin–orbit coupling a gap in r²SCAN+rVV10 is usually too narrow, so it needn't be nearer the real one than the gap without."], "caution": "Some of these results are doubtful; see the notes after them.", "values": {"largest_r_pm_per_V": null, "largest_n3r_pm_per_V": null, "largest_n3r_over_the_permittivity_along_the_field_pm_per_V": null}, "structure": {"cell": {"a": 4.184, "c": 24.708}, "sites": [["Sn", "3a", 0, 0, 0], ["Ge", "3a", 0, 0, 0.1752], ["Te", "3a", 0, 0, 0.5974], ["Te", "3a", 0, 0, 0.7841]], "relaxed_in": "r²SCAN+rVV10", "starting_structure": "a calculated one from the Alexandria database"}, "ground_state": {"method": "r²SCAN+rVV10", "program": "dft", "energy_above_hull_meV_per_atom": 63, "magnetic_order": "none"}, "notes_on_the_results": {"notes": ["This run failed a check, so its figures are only in these notes, as calculated, and aren't given as values. In r²SCAN+rVV10 the gap is only 0.13 eV, under our limit of 0.3 eV, below which a response of third order may be far off.", "The electrons' response keeps r²SCAN's own gap, which is about 0.4 eV on its k-mesh, though a mesh can miss the band edges. The cell is clamped, as above its acoustic resonances, so the part that a piezoelectric strain adds is left out.", "r in pm/V, with its electrons' and its ions' parts in brackets, and x along a and z along c: r₃₃ = −13.3 (−6.91, −6.34), r₅₁ = −7.25 (−2.16, −5.09), r₂₂ = −4.02 (−1.66, −2.36), r₁₃ = −2.39 (−2.03, −0.36), and symmetry gives the rest.", "The largest coefficient for any polarisation of the light and direction of the field is 13.3 pm/V, for light polarised along c and a field along c. The clamped permittivity along that field is 23.0.", "Of that coefficient, taken as positive, the electrons give +6.91 pm/V and the ions +6.34. The ions' largest parts come from the vibrations at 152 cm⁻¹ (+3.97 pm/V, with its kinetic energy 49% on Te and 44% on Sn) and 68 cm⁻¹ (+2.02 pm/V, with 64% on Te, 23% on Sn and 13% on Ge).", "The electrons' refractive index n at low frequency is 4.428 for light polarised across c and 4.292 along it. A field E changes the refractive index n by −n³rE/2.", "The product n³r reaches 1048 pm/V, for about the same light and field as r.", "The ratio of n³r to the clamped permittivity along the field reaches 45.6 pm/V, for about the same light and field as r.", "Spin–orbit coupling, which this response leaves out, closes the crystal's calculated gap, and if it closes the real one these values don't hold.", "The remaining notes are on the crystal's structure and ground state.", "Another structure of this formula, one from Alexandria in space group R-3m, lies 27 meV per atom below the crystal.", "In r²SCAN+rVV10, a gap as narrow as this crystal's is often half the real one, or less."]}, "run_times": {"this_property": ["r²SCAN DFPT Raman tensors and χ⁽²⁾ with their ground state (4 atoms, 6×6×6 k-mesh, 10×10×10 k-mesh for the density and further k-points of its own for the field's response): 7.0 min on 16 vCPUs (AMD EPYC).", "r²SCAN+rVV10 finite-difference Γ-point phonons with their ground state (4 atoms, 242 k-points): 21 s on 16 vCPUs (AMD EPYC).", "r²SCAN DFPT permittivity and Born charges with their ground state (4 atoms, 242 k-points, 1,024-point k-mesh for the density and further k-points of its own for the field's response): 1.8 min on 4 vCPUs (AMD EPYC).", "Together these used 2.1 vCPU-hours."]}}